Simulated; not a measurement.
{"formula": "Ni3(PO4)(P2O7)", "space_group": "P2_1/c", "property": "electric field gradients and quadrupole couplings", "method": {"name": "r²SCAN+U (U = 2.4 eV on Ni)", "program": "our DFT code", "known_error": "In our tests on 74 crystals, none a known magnet or with a U, 83 quadrupole couplings lay typically 10% from the measured ones, but small ones can be far off, and in four salts with nearly degenerate d orbitals Fe's Mössbauer splittings were mostly 1.6 to 3 times too large."}, "notes": ["The gradients are for atoms at rest. Vzz is the tensor's principal value of largest size. A coupling is the size of eQVzz/h, for the isotope's tabulated quadrupole moment Q (Stone, IAEA, INDC(NDS)-0833, 2021). A site's number counts its element's sites in the structure's order.", "The gradients are those of the magnetic state, whose order, uneven filling of the orbitals or slight distortion can give a site a gradient or an asymmetry that the structure's symmetry forbids. Where it makes a site's atoms differ, the largest is given. An NQR line leaves out the hyperfine field of that order, which would split it.", "The remaining notes are on the crystal's structure and ground state.", "In our tests on oxides of divalent Mn or Ni, the gap in r²SCAN with a U was mostly too narrow, by up to 1.8 eV.", "r²SCAN+U can choose the wrong magnetic order, or give one to a crystal that really has none."], "caution": "Some of these results are doubtful; see the notes after them.", "structure": {"cell": {"a": 9.633, "b": 9.359, "c": 10.075, "beta": 120.47}, "sites": [["Ni", "4e", 0.0845, 0.1257, 0.2645], ["Ni", "4e", 0.0977, 0.6351, 0.6027], ["Ni", "4e", 0.2675, 0.1333, 0.6254], ["P", "4e", 0.1151, 0.6677, 0.9336], ["P", "4e", 0.2339, 0.0799, 0.9217], ["P", "4e", 0.4052, 0.0567, 0.2501], ["O", "4e", 0.0415, 0.2366, 0.5719], ["O", "4e", 0.0773, 0.0105, 0.9134], ["O", "4e", 0.1023, 0.7304, 0.7865], ["O", "4e", 0.1175, 0.506, 0.9391], ["O", "4e", 0.228, 0.2421, 0.9361], ["O", "4e", 0.2429, 0.7402, 0.0829], ["O", "4e", 0.2446, 0.0048, 0.2396], ["O", "4e", 0.2488, 0.0282, 0.7903], ["O", "4e", 0.3775, 0.0235, 0.0798], ["O", "4e", 0.4066, 0.2157, 0.2717], ["O", "4e", 0.4522, 0.0274, 0.6392]], "relaxed_in": "r²SCAN+U (U = 2.4 eV on Ni)", "starting_structure": "a calculated one from the Materials Project"}, "values": {"sites": {"Ni1": {"Vzz_1e21_V_per_m2": 1.92, "asymmetry": 0.43, "isotope": "61Ni", "quadrupole_coupling_size_MHz": 7.51, "highest_NQR_line_MHz": 3.87}, "Ni2": {"Vzz_1e21_V_per_m2": 1.05, "asymmetry": 0.84, "isotope": "61Ni", "quadrupole_coupling_size_MHz": 4.11, "highest_NQR_line_MHz": 2.28}, "Ni3": {"Vzz_1e21_V_per_m2": 1.63, "asymmetry": 0.36, "isotope": "61Ni", "quadrupole_coupling_size_MHz": 6.37, "highest_NQR_line_MHz": 3.25}, "P1": {"Vzz_1e21_V_per_m2": 4.47, "asymmetry": 0.32}, "P2": {"Vzz_1e21_V_per_m2": -4.77, "asymmetry": 0.61}, "P3": {"Vzz_1e21_V_per_m2": -6.84, "asymmetry": 0.86}, "O1": {"Vzz_1e21_V_per_m2": -7.55, "asymmetry": 0.17, "Vzz_axis": "at 87° to its shortest bond (to P)", "isotope": "17O", "quadrupole_coupling_size_MHz": 4.67, "highest_NQR_line_MHz": 1.39}, "O2": {"Vzz_1e21_V_per_m2": 8.69, "asymmetry": 0.49, "Vzz_axis": "towards a neighbouring P", "isotope": "17O", "quadrupole_coupling_size_MHz": 5.38, "highest_NQR_line_MHz": 1.55}, "O3": {"Vzz_1e21_V_per_m2": 8.88, "asymmetry": 0.63, "Vzz_axis": "towards a neighbouring P", "isotope": "17O", "quadrupole_coupling_size_MHz": 5.5, "highest_NQR_line_MHz": 1.55}, "O4": {"Vzz_1e21_V_per_m2": 8.9, "asymmetry": 0.42, "Vzz_axis": "along b (towards a neighbouring P)", "isotope": "17O", "quadrupole_coupling_size_MHz": 5.51, "highest_NQR_line_MHz": 1.6}, "O5": {"Vzz_1e21_V_per_m2": 9.31, "asymmetry": 0.7, "Vzz_axis": "towards a neighbouring P", "isotope": "17O", "quadrupole_coupling_size_MHz": 5.76, "highest_NQR_line_MHz": 1.6}, "O6": {"Vzz_1e21_V_per_m2": -11.1, "asymmetry": 0.61, "Vzz_axis": "at 89° to its shortest bond (to P)", "isotope": "17O", "quadrupole_coupling_size_MHz": 6.85, "highest_NQR_line_MHz": 1.93}, "O7": {"Vzz_1e21_V_per_m2": -10.9, "asymmetry": 0.64, "Vzz_axis": "at 84° to its shortest bond (to P)", "isotope": "17O", "quadrupole_coupling_size_MHz": 6.73, "highest_NQR_line_MHz": 1.89}, "O8": {"Vzz_1e21_V_per_m2": 9.15, "asymmetry": 0.24, "Vzz_axis": "towards a neighbouring P", "isotope": "17O", "quadrupole_coupling_size_MHz": 5.67, "highest_NQR_line_MHz": 1.68}, "O9": {"Vzz_1e21_V_per_m2": 13.0, "asymmetry": 0.5, "Vzz_axis": "at 26° to its shortest bond (to P)", "isotope": "17O", "quadrupole_coupling_size_MHz": 8.02, "highest_NQR_line_MHz": 2.3}, "O10": {"Vzz_1e21_V_per_m2": 8.0, "asymmetry": 0.34, "Vzz_axis": "at 13° to its shortest bond (to P)", "isotope": "17O", "quadrupole_coupling_size_MHz": 4.95, "highest_NQR_line_MHz": 1.45}, "O11": {"Vzz_1e21_V_per_m2": 9.61, "asymmetry": 0.14, "Vzz_axis": "towards a neighbouring P", "isotope": "17O", "quadrupole_coupling_size_MHz": 5.95, "highest_NQR_line_MHz": 1.78}}}, "ground_state": {"method": "r²SCAN+U", "program": "our DFT code", "energy_above_hull_meV_per_atom": 69, "magnetic_order": "antiferromagnetic"}, "notes_on_the_results": {"notes": ["By Löwdin's projections, O6's p orbital along the axis of Vzz holds 1.83 electrons, and the two across it 1.57 each on average; O7's p orbital along the axis of Vzz holds 1.87 electrons, and the two across it 1.63 each on average; O9's p orbital along the axis of Vzz holds 1.48 electrons, and the two across it 1.79 each on average. These counts move charge from anions to cations, so they compare only between sites with like neighbours, and to about 0.03 electron. In our tests such counts followed large changes of a gradient, but not always those of about 10%.", "The gradient at Ni1, Ni2 and Ni3 is less sure than the known error says. In our repeats of gradients over 0.3 × 10²¹ V/m² that passed our other checks, our DFT code's and VASP's sizes differed by over a quarter at 17 of 48 sites of Ni and 12 of 44 of Ir, against 4% of all others.", "Where the asymmetry is near 1, Vzz's sign and axis say little.", "The remaining notes are on the crystal's structure and ground state.", "The electrons with a U may settle in several states, and this is the lowest that a search found in this cell."]}, "run_times": {"this_property": ["Our DFT code, r²SCAN+U single point with electric field gradients (68 atoms, 56 k-points, spin-polarised): 11 min on 16 vCPUs (Intel Xeon).", "Our DFT code, r²SCAN+U single point (68 atoms, 56 k-points, spin-polarised): 11 min on 16 vCPUs (Intel Xeon).", "Together these used 5.7 vCPU-hours."]}}